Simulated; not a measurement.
{"material": "amorphous SiO₂/largely crystalline HfO₂ with an oxide layer of 75% Sr and 25% Li", "family": "dipole layers between amorphous silica and largely crystalline hafnia", "design": {"dopant": "Sr", "codopant": "Li", "share": 25}, "added_cations_1e14_per_cm2": {"Li": 1.81, "Sr": 5.44}, "method": "Learned potentials made this structure. NEP89 quenched the two films, and PET-MAD relaxed them, and then, with every mass set to 25 u, melted the middle of the stack at 5000 K, held it at 3200 K for 4.5 ps, cooled it to 1400 K in 9 ps and then to 100 K, and relaxed it. r²SCAN at 500 eV (PAW, Γ point, dipole correction) then relaxed it for up to 12 steps, towards 0.12 eV/Å. Atoms tagged 0 stayed where the potentials put them, and those tagged 2 moved as one body. The undoped stacks' and crystalline oxides' values were calculated beforehand in the DFT code, with the same PAW files. A threshold shift is the vacuum step of a blank, which is the same stack with a layer of HfO₂, less this stack's.", "check_against_measurements": "This method missed its check: for six elements, differences between mean shifts were 0.32 V off, where 0.25 was allowed and predicting no change gives 0.44. That supports a large change's direction, and not its size. The other quantities are unchecked. No measured shift was compared for Li. Measured with Sr alone, in other stacks: the most negative of five caps of unknown dose (Kirsch et al., Applied Physics Letters, 2008), whose shifts were 0.25 to 0.6 V in size (Sivasubramani et al., VLSI Symposium 2007).", "limits": "There is no silicon channel, gate metal or fixed charge, and the layer was put at the interface by hand. The potentials have no explicit long-range electrostatics. PET-MAD's energies favour large dipoles more than r²SCAN's do, so it probably exaggerates differences between layers. The slab's free faces can set its gap. The melt's height is fixed by an assumed volume for each oxide, which the added thickness mostly repeats.", "note": "This is one small glass. Its step scatters from glass to glass by 0.6 to 1.2 V, depending on the layer, so only the mean of many is a prediction. A state's shares are as the DFT code divides it among the atoms, and another division would give other shares.", "zero_of_the_shifts": "The blank only adds HfO₂ to HfO₂, which should shift nothing, yet its vacuum step lies 0.26 ± 0.05 V from that of the stack with no layer, for an unknown cause. So the zero of these shifts is unsure by about that much, and those from the blank were mostly more negative than the measured ones.", "threshold_shift_of_all_cells_V": {"mean": -1.219, "standard_error": 0.075, "cells": 128, "mean_from_the_stack_with_no_layer": -0.954}, "r2SCAN": {"vacuum_step_hafnia_less_silica_eV": 0.099, "slab_gap_eV": 3.746, "highest_filled_state_shares": {"O": 0.95, "Si": 0.0, "Hf": 0.05, "Sr": 0.0, "Li": 0.0}, "lowest_empty_state_shares": {"O": 0.69, "Si": 0.2, "Hf": 0.01, "Sr": 0.09, "Li": 0.01}, "threshold_shift_V": -0.847, "largest_force_left_eV_per_angstrom": 0.064, "dopants": {"Li": {"effective_coordination_number": 3.42, "oxygen_bond_angstrom": 1.957, "share_of_its_oxygens_on_Si": 0.29, "share_of_its_oxygens_on_Hf": 0.86}, "Sr": {"effective_coordination_number": 5.41, "oxygen_bond_angstrom": 2.519, "share_of_its_oxygens_on_Si": 0.56, "share_of_its_oxygens_on_Hf": 0.52}}, "Si_O_Si_bridges": 43, "oxygens_on_one_Si": 10, "O_O_bonds": 0}, "structure_from_the_learned_potentials": {"cell_angstrom": [10.5, 10.5, 28.0], "elements": "O Si Si O Si Si O O O O O O O O Si Si O Si O O Si O Si O O O O O O O O O Si Si Si Si O Si O O O O O O O O O Si Si Si O O Si O Si Si Si O O Si O Si O O O O O O O O Si O O O O Hf O Hf Hf O O Hf O O Hf O O O O O O O O O Hf O O O O Hf Hf O Hf Hf Hf O O Hf O Hf O O Hf Hf Hf O Hf O Hf Hf O Hf O O O O O O O O O O O O Hf O O Hf O O Hf Hf O O Sr O O O Sr Li O O Sr Sr O Li Sr Sr O", "tags": "001111010100100111101010100001111000001110011111100001000101111000001001212112212111211222221112121212211222212222211212111111122121111222211212111111111111111", "positions_angstrom": [[3.792, 8.636, 7.487], [7.759, 6.128, 5.754], [9.733, 1.151, 9.272], [6.493, 9.096, 11.866], [10.385, 8.785, 8.691], [1.579, 10.19, 10.575], [2.529, 9.743, 5.558], [4.012, 5.237, 9.657], [0.84, 8.974, 7.361], [9.653, 7.359, 8.836], [9.82, 1.981, 7.89], [0.315, 0.647, 5.87], [0.581, 0.911, 10.199], [5.934, 2.507, 5.464], [5.158, 8.145, 8.228], [3.101, 0.432, 12.88], [4.639, 0.274, 12.351], [3.157, 1.266, 8.884], [2.67, 1.934, 12.399], [5.305, 6.587, 7.846], [8.135, 0.654, 14.3], [7.894, 6.068, 7.365], [0.824, 4.736, 12.312], [7.062, 10.428, 5.418], [6.531, 3.128, 9.551], [6.581, 5.103, 5.306], [7.075, 1.338, 7.616], [5.059, 8.904, 5.181], [7.426, 7.683, 5.345], [5.008, 8.36, 9.804], [6.64, 6.612, 11.118], [6.22, 0.699, 10.242], [8.012, 3.525, 10.284], [0.003, 4.905, 5.893], [1.467, 10.311, 6.643], [2.9, 5.617, 5.687], [6.392, 8.9, 7.486], [5.436, 4.038, 5.771], [9.569, 7.37, 14.896], [0.371, 6.11, 11.686], [8.762, 2.059, 10.166], [0.161, 3.307, 5.74], [8.515, 2.015, 5.567], [7.747, 3.963, 11.793], [4.341, 7.49, 12.17], [7.625, 9.804, 15.076], [2.765, 2.591, 9.813], [6.183, 0.194, 11.796], [6.121, 1.657, 8.904], [7.073, 1.446, 5.998], [10.377, 5.223, 7.492], [4.625, 1.343, 8.195], [3.629, 8.592, 5.851], [8.741, 4.783, 9.487], [6.535, 8.962, 5.847], [9.963, 1.967, 6.27], [4.356, 5.309, 8.111], [2.536, 4.481, 11.975], [9.2, 5.596, 5.172], [2.145, 2.973, 11.283], [3.025, 0.018, 9.919], [5.622, 7.818, 11.252], [9.395, 10.072, 8.885], [1.372, 5.433, 5.219], [4.016, 4.548, 5.1], [2.956, 5.472, 7.313], [5.168, 4.098, 7.387], [2.117, 0.875, 7.717], [7.141, 0.883, 12.897], [3.246, 7.139, 5.28], [9.157, 5.873, 8.345], [1.952, 9.951, 12.126], [4.328, 7.339, 22.9], [6.44, 1.621, 17.994], [0.83, 10.154, 22.855], [8.029, 8.08, 16.11], [1.056, 0.744, 18.302], [0.83, 3.534, 21.365], [4.33, 8.785, 21.378], [3.02, 10.494, 14.385], [6.082, 4.949, 20.883], [4.754, 7.549, 17.473], [0.556, 4.657, 13.901], [7.82, 9.419, 19.095], [4.329, 3.533, 21.367], [6.092, 3.888, 16.733], [9.663, 0.521, 13.906], [6.082, 10.199, 20.893], [0.829, 4.899, 22.84], [7.828, 10.153, 22.854], [7.832, 4.9, 22.84], [2.58, 4.948, 20.884], [1.303, 6.152, 16.229], [0.914, 6.16, 19.002], [2.572, 10.091, 18.717], [7.827, 2.095, 22.896], [2.492, 8.713, 17.208], [7.827, 7.34, 22.898], [3.001, 3.69, 17.02], [6.079, 6.195, 22.47], [5.999, 10.28, 18.669], [4.328, 2.093, 22.898], [0.83, 8.787, 21.38], [2.522, 4.797, 18.752], [9.676, 4.924, 18.77], [2.58, 2.419, 21.083], [9.58, 7.672, 21.088], [7.83, 8.786, 21.379], [9.578, 10.199, 20.898], [7.901, 2.774, 17.11], [6.079, 7.672, 21.087], [2.579, 10.2, 20.896], [9.579, 6.194, 22.47], [9.578, 0.952, 22.479], [2.579, 6.195, 22.47], [9.361, 6.467, 17.37], [0.8, 7.542, 17.612], [0.83, 2.096, 22.895], [9.721, 10.257, 18.692], [6.079, 0.948, 22.477], [0.948, 8.811, 9.973], [9.971, 5.453, 15.54], [6.641, 6.825, 17.139], [0.756, 3.652, 19.209], [3.668, 6.313, 18.492], [8.076, 3.763, 19.043], [4.209, 3.66, 19.303], [9.579, 2.42, 21.084], [4.334, 10.151, 22.852], [5.231, 4.606, 14.01], [4.331, 4.899, 22.84], [9.094, 1.338, 17.761], [4.431, 6.786, 15.663], [8.134, 4.896, 14.817], [6.233, 5.533, 15.393], [9.58, 4.948, 20.882], [6.078, 2.42, 21.084], [7.828, 3.534, 21.366], [2.58, 7.674, 21.088], [6.949, 7.281, 14.562], [4.663, 2.749, 17.686], [2.579, 0.95, 22.478], [9.86, 9.034, 17.041], [0.83, 7.34, 22.899], [2.964, 4.956, 14.916], [4.038, 0.888, 18.234], [4.432, 8.958, 19.224], [5.782, 9.293, 16.959], [5.125, 8.907, 14.387], [7.671, 3.349, 13.706], [0.553, 3.343, 11.435], [0.81, 8.89, 19.286], [0.693, 9.667, 14.898], [8.47, 6.528, 12.652], [7.795, 2.003, 15.169], [0.352, 2.364, 17.826], [2.521, 6.863, 10.653], [5.314, 4.645, 11.629], [9.738, 3.902, 16.925]]}, "structure_after_r2SCAN": {"cell_angstrom": [10.5, 10.5, 28.0], "elements": "O Si Si O Si Si O O O O O O O O Si Si O Si O O Si O Si O O O O O O O O O Si Si Si Si O Si O O O O O O O O O Si Si Si O O Si O Si Si Si O O Si O Si O O O O O O O O Si O O O O Hf O Hf Hf O O Hf O O Hf O O O O O O O O O Hf O O O O Hf Hf O Hf Hf Hf O O Hf O Hf O O Hf Hf Hf O Hf O Hf Hf O Hf O O O O O O O O O O O O Hf O O Hf O O Hf Hf O O Sr O O O Sr Li O O Sr Sr O Li Sr Sr O", "tags": "001111010100100111101010100001111000001110011111100001000101111000001001212112212111211222221112121212211222212222211212111111122121111222211212111111111111111", "positions_angstrom": [[3.792, 8.636, 7.487], [7.759, 6.128, 5.754], [9.754, 1.128, 9.267], [6.47, 8.979, 11.808], [10.397, 8.779, 8.698], [1.61, 10.164, 10.582], [2.529, 9.743, 5.558], [3.987, 5.225, 9.641], [0.84, 8.974, 7.361], [9.651, 7.358, 8.827], [9.82, 1.981, 7.89], [0.315, 0.647, 5.87], [0.608, 0.873, 10.18], [5.934, 2.507, 5.464], [5.158, 8.145, 8.228], [3.173, 0.446, 12.825], [4.689, 0.274, 12.252], [3.17, 1.232, 8.87], [2.676, 1.924, 12.311], [5.305, 6.587, 7.846], [8.218, 0.362, 14.097], [7.894, 6.068, 7.365], [0.74, 4.656, 12.105], [7.062, 10.428, 5.418], [6.522, 3.079, 9.54], [6.581, 5.103, 5.306], [7.075, 1.338, 7.616], [5.059, 8.904, 5.181], [7.426, 7.683, 5.345], [4.958, 8.352, 9.79], [6.598, 6.52, 10.943], [6.255, 0.589, 10.152], [8.019, 3.481, 10.234], [0.003, 4.905, 5.893], [1.467, 10.311, 6.643], [2.9, 5.617, 5.687], [6.392, 8.9, 7.486], [5.436, 4.038, 5.771], [9.419, 6.991, 14.709], [0.313, 6.046, 11.506], [8.757, 2.017, 10.138], [0.161, 3.307, 5.74], [8.515, 2.015, 5.567], [7.766, 3.922, 11.734], [4.337, 7.375, 12.115], [7.606, 9.514, 14.781], [2.818, 2.579, 9.744], [6.218, 0.082, 11.704], [6.117, 1.612, 8.892], [7.073, 1.446, 5.998], [10.377, 5.223, 7.492], [4.625, 1.343, 8.195], [3.629, 8.592, 5.851], [8.734, 4.746, 9.442], [6.535, 8.962, 5.847], [9.963, 1.967, 6.27], [4.356, 5.309, 8.111], [2.473, 4.45, 11.871], [9.2, 5.596, 5.172], [2.145, 2.942, 11.179], [3.041, -0.017, 9.888], [5.601, 7.719, 11.184], [9.399, 10.058, 8.874], [1.372, 5.433, 5.219], [4.016, 4.548, 5.1], [2.956, 5.472, 7.313], [5.168, 4.098, 7.387], [2.117, 0.875, 7.717], [7.277, 0.754, 12.7], [3.246, 7.139, 5.28], [9.157, 5.873, 8.345], [2.038, 9.925, 12.113], [4.343, 6.903, 22.595], [6.427, 1.215, 17.714], [0.845, 9.718, 22.55], [7.938, 7.782, 15.895], [1.099, 0.261, 17.693], [0.845, 3.098, 21.06], [4.345, 8.349, 21.073], [3.149, 10.606, 14.357], [6.097, 4.513, 20.578], [4.753, 7.128, 17.254], [0.419, 4.422, 13.647], [7.831, 9.007, 18.767], [4.344, 3.097, 21.062], [6.072, 3.493, 16.471], [9.75, 0.218, 13.733], [6.096, 9.763, 20.588], [0.844, 4.463, 22.535], [7.842, 9.717, 22.549], [7.847, 4.464, 22.535], [2.595, 4.512, 20.579], [1.245, 5.792, 15.93], [0.954, 5.761, 18.682], [2.582, 9.674, 18.416], [7.842, 1.659, 22.591], [2.505, 8.31, 16.91], [7.842, 6.904, 22.594], [2.976, 3.293, 16.71], [6.093, 5.759, 22.165], [6.0, 9.891, 18.393], [4.342, 1.657, 22.593], [0.845, 8.351, 21.075], [2.536, 4.37, 18.463], [9.696, 4.542, 18.504], [2.595, 1.983, 20.778], [9.595, 7.236, 20.783], [7.844, 8.35, 21.074], [9.593, 9.763, 20.593], [7.882, 2.418, 16.92], [6.093, 7.236, 20.782], [2.594, 9.764, 20.591], [9.594, 5.758, 22.165], [9.593, 0.516, 22.174], [2.594, 5.759, 22.165], [9.347, 6.112, 17.175], [0.767, 7.155, 17.302], [0.844, 1.66, 22.59], [9.696, 9.849, 18.42], [6.094, 0.512, 22.172], [0.962, 8.794, 9.971], [9.866, 5.126, 15.315], [6.624, 6.396, 16.912], [0.774, 3.229, 18.91], [3.735, 5.859, 18.267], [8.075, 3.387, 18.787], [4.194, 3.173, 18.985], [9.593, 1.984, 20.779], [4.348, 9.715, 22.547], [5.133, 4.251, 13.811], [4.345, 4.463, 22.535], [9.116, 0.986, 17.577], [4.375, 6.432, 15.444], [8.048, 4.576, 14.584], [6.18, 5.175, 15.17], [9.595, 4.512, 20.578], [6.092, 1.984, 20.779], [7.843, 3.098, 21.06], [2.595, 7.238, 20.783], [6.827, 6.985, 14.353], [4.63, 2.324, 17.338], [2.594, 0.514, 22.173], [9.823, 8.671, 16.764], [0.844, 6.904, 22.594], [2.894, 4.612, 14.656], [4.047, 0.439, 17.878], [4.428, 8.556, 18.91], [5.892, 8.854, 16.69], [5.067, 8.67, 14.278], [7.722, 3.023, 13.503], [0.549, 3.29, 11.182], [0.814, 8.526, 18.98], [0.892, 10.021, 15.213], [8.426, 6.408, 12.518], [7.888, 1.692, 14.985], [0.334, 1.973, 17.568], [2.503, 6.832, 10.645], [5.322, 4.53, 11.518], [9.718, 3.534, 16.671]]}, "run_times": ["melt and quench of 2 cells with the learned potential PET-MAD, 64 runs (159 atoms): 2,457 to 6,247 s each on 4 vCPUs (AMD EPYC, Intel Xeon).", "r²SCAN relaxation, 128 runs (159 atoms): 148 to 805 s each on 16 vCPUs (AMD EPYC, Intel Xeon).", "HSE06 single point, 4 runs (159 atoms): 485 to 818 s each on 16 vCPUs (AMD EPYC, Intel Xeon)."]}